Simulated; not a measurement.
{"formula": "Pd2ZrIn", "space_group": "Fm-3m", "property": "relaxed structure and ground state", "method": {"name": "rVV10", "program": "VASP 6.6.1", "in_general": "The crystal is relaxed with density functional theory in VASP, a plane-wave PAW code, using rVV10, a nonlocal van der Waals functional, with spin. DFT starts from a learned potential's guess (PET-MAD or PET-OMat) where that lies near the starting structure, and from the starting structure too where the guess goes far. A few collinear magnetic orders are tried wherever a moment survives, and the relaxation keeps the starting symmetry unless such an order lowers it. All this is at 0 K, for perfectly ordered crystals, without zero-point energy, spin–orbit coupling or a Hubbard U. VASP gives the energies, forces and stresses, and our own optimiser moves the atoms and the cell, with the stress corrected for the finite cutoff."}, "structure": {"cell": {"a": 6.672}, "sites": [["Pd", "8c", 0.25, 0.25, 0.25], ["Zr", "4a", 0, 0, 0], ["In", "4b", 0.5, 0.5, 0.5]], "relaxed_in": "rVV10", "starting_structure": "a calculated one from the Materials Cloud three-dimensional crystals database, as copied in the data set Massive Atomic Diversity", "before_relaxation": {"space_group": "Fm-3m", "cell": {"a": 6.531}, "sites": [["Pd", "8c", 0.25, 0.25, 0.25], ["Zr", "4a", 0, 0, 0], ["In", "4b", 0.5, 0.5, 0.5]]}}, "values": {"volume_Å3_per_atom": 18.57, "density_g_per_cm3": 9.37, "formation_energy_eV_per_atom": -0.663, "band_gap_eV": 0.0, "magnetic_order": "none"}, "notes_on_the_results": {"notes": ["Relaxed Pd₂ZrIn: space group Fm-3m, 4 atoms in the primitive cell, 18.57 Å³ per atom, 9.37 g/cm³", "Neighbours: Pd has 4 Zr at 2.89 Å, 4 In at 2.89 Å and 6 Pd at 3.34 Å. Zr has 8 Pd at 2.89 Å and 6 In at 3.34 Å. In has 8 Pd at 2.89 Å and 6 Zr at 3.34 Å.", "Formation energy: −0.663 eV per atom, from fcc Pd (space group Fm-3m, ferromagnetic in rVV10, unlike the real metal), hcp Zr (space group P6_3/mmc) and fcc In (space group Fm-3m, not its usual form).", "Magnetism: no moments. No lower state came from starting with parallel spins.", "Band gap (rVV10): none, so it is a metal. The density of states at the Fermi level, averaged over about 0.1 eV, is 0.73 per eV per atom."]}, "run_times": {"this_calculation": ["VASP, rVV10 single point, 3 runs (4 atoms, light settings): from 28 s (4×4×4 k-mesh, spin-polarised) to 42 s (7×7×7 k-mesh, spin-polarised) on 16 vCPUs, summing to 1.7 min.", "The learned potential PET-OMat, finite-difference Hessian to precondition DFT's relaxation, 2 runs (4 atoms): 7 to 8 s each on 4 vCPUs (Intel Xeon).", "VASP, rVV10 relaxation, 2 runs (4 atoms, 3 steps): 72 s (7×7×7 k-mesh) and 2.1 min (11×11×11 k-mesh) on 16 vCPUs (AMD EPYC).", "VASP, rVV10 single point with band energies (4 atoms, 9×9×9 k-mesh, bands at 68 k-points): 58 s on 16 vCPUs (AMD EPYC).", "Together these used 97 vCPU-minutes."]}}